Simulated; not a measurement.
{"formula": "Ba3AgTe2O9", "space_group": "P-3m1", "property": "plasma frequency and Fermi velocity", "method": {"name": "r²SCAN", "program": "The DFT code and BoltzTraP2 26.3.1", "known_error": "In our tests on 28 metals, its plasma frequencies missed the measured ones by 13% in the median and were mostly too high, most of all in the magnets Fe and FeSn, at 1.7 and 2.6 times the measured."}, "notes": ["BoltzTraP2 interpolated the bands from 101 irreducible k-points. The sums over the Fermi surface are at 300 K, without spin–orbit coupling. The plasma frequency is Drude's, unscreened. All electrons are taken to have one mean free path λ, which isn't calculated. Correlations that make electrons heavier are left out."], "structure": {"cell": {"a": 5.954, "c": 7.386}, "sites": [["Ag", "1a", 0, 0, 0], ["Ba", "1b", 0, 0, 0.5], ["Ba", "2d", "1/3", "2/3", 0.1589], ["Te", "2d", "1/3", "2/3", 0.6676], ["O", "3f", 0.5, 0, 0.5], ["O", "6i", 0.1783, 0.8217, 0.8085]], "relaxed_in": "r²SCAN", "starting_structure": "a calculated one from the Alexandria database"}, "values": {"plasma_frequency_eV": 2.63, "rms_fermi_velocity_1e5_m_per_s": 8.29, "resistivity_times_mean_free_path_1e-16_ohm_m2": 59.2, "lowest_plasma_frequency_eV": 1.6, "highest_plasma_frequency_eV": 3.01, "resistivity_times_mean_free_path_along_best_axis_1e-16_ohm_m2": 44.9, "resistivity_times_mean_free_path_along_worst_axis_1e-16_ohm_m2": 163}, "ground_state": {"method": "r²SCAN", "program": "dft", "energy_above_hull_meV_per_atom": 59, "magnetic_order": "none"}, "notes_on_the_results": {"notes": ["The plasma frequency is 3.01 eV in the ab plane and 1.60 along c, with a root mean square of 2.63. On their own k-mesh, these sums have 0.058 states per eV and atom at the Fermi level.", "The resistivity times λ is 44.9 × 10⁻¹⁶ Ω m² in the ab plane and 163 along c, with a harmonic mean of 59.2."]}, "run_times": {"this_property": ["r²SCAN single point with band energies, 3 runs (15 atoms, 243 k-points): from 9 s (bands at 55 k-points) to 18 s (bands at 320 k-points) on 16 vCPUs (AMD EPYC), summing to 40 s.", "BoltzTraP2, band interpolation and Boltzmann transport, 2 runs (15 atoms, 1 band): 3 s (55 irreducible k-points) and 3 s (101 irreducible k-points) on 4 vCPUs (AMD EPYC).", "Together these used 11 vCPU-minutes."]}}